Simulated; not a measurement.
{"material": "amorphous Nb₂Zr₂O₉ on 4H-SiC", "family": "amorphous insulators on GaN and silicon carbide", "design": {"channel": "4H-SiC", "host": "Zr", "guest": "Nb", "share": 0.5, "nitrogen": 0}, "what": "one cell of amorphous Nb₂Zr₂O₉", "formula": "Nb16Zr16O72", "method": "Quenched from the melt with the learned potential PET-MAD, which also gave the vibrations, and relaxed with its cell in r²SCAN (our DFT code). The gap with vibrations is from one snapshot, so its difference from the gap at rest is noisy. A gap is at Γ. It passes over one filled level for every 20 anions, and up to as many empty ones that are spread over fewer than ten atoms. The number of empty levels that are passed over is 0 in r²SCAN, 0 in HSE06, and in dielectric-dependent PBE0 0 at rest and 1 in the snapshot. So those four gaps may not all end on the same level. With no empty level passed over in each, and the same filled ones, the gaps would be 3.46, 4.48, 5.01 and 4.71 eV. Our DFT code is version 0.2.0, and VASP is version 6.6.1, in our patched build r10. PET-MAD gives forces in two ways, as the gradient of its energy and by a quicker direct prediction, which needn't agree with it. This cell was quenched with the gradient, and the glasses in the method's own check against measurements with the direct forces. The optical permittivity is from r²SCAN in VASP.", "check_against_measurements": {"summary": "Barriers for holes were compared with 18 photoemission values from three groups, mostly of simple oxides on GaN. A change of insulator within one group's values was 0.63 eV off, against 1.03 eV for predicting no change, but among the metal oxides alone it was hardly better than predicting no change. Barriers for electrons failed the same check (1.6 eV off, no better than no change), and oxynitrides, the interface's own dipole and the other properties are unchecked.", "properties": {"barrier for holes": {"bar": "missed, with an error in a change of 0.63 eV, where 0.5 was allowed and predicting no change gives 1.03", "least_change_taken_as_resolved": "0.65 eV"}}, "failed": {"barrier for electrons": "an error in a change of 1.63 eV, against a bar of 0.50 and 1.60 for predicting no change"}}, "known_limit": "Against 12 measured cases on GaN and SiC, ten of this method's conduction edges were within about 0.8 eV, as often high as low. MgO's was about 3 eV too low, and that of an oxide of Al and Ti 1.5 eV too high. So a change in the barrier for electrons between insulators was no better than predicting none.", "caveats": ["By our own rule, a cell is partly crystallised if its cations' strongest Bragg peak is over half a perfect crystal's. Glassy ones have 0.15 to 0.4 of it, and some lie between.", "The hybrid's gaps of these glasses can miss those of real films by about 2 eV either way. Silica's is 9.9 eV against a measured 8.9 (Afanas'ev and Stesmans, 2000), and MgO's barriers on GaN are 2.3 eV for holes and 0.1 for electrons, against a measured 1.2 and 2.8 (Supardan and colleagues, 2019)."], "quench_ps": 13.8, "partly_crystallised": false, "density_g_cm3": 4.64, "optical_permittivity_zz": 4.481, "gap_ev": {"r2scan": 3.46, "hse06": 4.481, "dielectric_dependent_pbe0": 5.005, "dielectric_dependent_pbe0_with_vibrations": 4.859}, "cations": {"Nb": {"anions_around": 5.375, "median_bond_angstrom": 1.93}, "Zr": {"anions_around": 6.812, "median_bond_angstrom": 2.147}}, "largest_force_left_ev_angstrom": 0.121, "structure_from_learned_potential": {"lattice_angstrom": [[11.526, 0.0, 0.0], [0.0, 11.526, 0.0], [0.0, 0.0, 11.526]], "sites_fractional": [["O", 0.4488, 0.2553, 0.0617], ["O", 0.6397, 0.8111, 0.7458], ["Zr", 0.7983, 0.8662, 0.8244], ["O", 0.5094, 0.9082, 0.361], ["Nb", 0.3325, 0.352, 0.0874], ["O", 0.8606, 0.7005, 0.0868], ["O", 0.0513, 0.303, 0.4386], ["O", 0.2168, 0.2846, 0.1911], ["O", 0.8369, 0.4454, 0.0369], ["O", 0.6992, 0.2467, 0.0705], ["O", 0.8678, 0.9695, 0.4625], ["O", 0.9392, 0.8988, 0.9311], ["Zr", 0.9211, 0.5442, 0.1468], ["O", 0.3685, 0.4959, 0.9919], ["O", 0.2383, 0.7331, 0.5715], ["Zr", 0.9397, 0.3435, 0.7236], ["Nb", 0.9827, 0.9148, 0.5739], ["O", 0.3113, 0.6354, 0.3671], ["Zr", 0.0581, 0.267, 0.2486], ["O", 0.563, 0.12, 0.7411], ["Zr", 0.5964, 0.4744, 0.6225], ["O", 0.1251, 0.9806, 0.1051], ["Nb", 0.0892, 0.9593, 0.9467], ["Nb", 0.5813, 0.8091, 0.6004], ["O", 0.8453, 0.6348, 0.5066], ["Zr", 0.6861, 0.9592, 0.3853], ["O", 0.0208, 0.1059, 0.3222], ["O", 0.9081, 0.9225, 0.1936], ["O", 0.9872, 0.4303, 0.2632], ["O", 0.4746, 0.5109, 0.7415], ["O", 0.6475, 0.3084, 0.6211], ["O", 0.0696, 0.659, 0.6976], ["O", 0.6959, 0.8705, 0.9863], ["Nb", 0.583, 0.1581, 0.1501], ["O", 0.026, 0.0806, 0.5707], ["O", 0.0719, 0.5247, 0.0552], ["Zr", 0.2878, 0.8636, 0.7291], ["Nb", 0.461, 0.5789, 0.8924], ["O", 0.8207, 0.6845, 0.8366], ["O", 0.7092, 0.7954, 0.2563], ["O", 0.5044, 0.7219, 0.9536], ["Nb", 0.4131, 0.5054, 0.3559], ["Nb", 0.3955, 0.9495, 0.2579], ["O", 0.4179, 0.9134, 0.8533], ["Nb", 0.8428, 0.2549, 0.9935], ["O", 0.5852, 0.2672, 0.2706], ["O", 0.1898, 0.5084, 0.824], ["Nb", 0.6983, 0.6413, 0.3983], ["O", 0.9511, 0.4607, 0.5963], ["O", 0.1093, 0.0911, 0.8571], ["O", 0.1921, 0.8578, 0.8867], ["O", 0.896, 0.8123, 0.6684], ["Zr", 0.4728, 0.0684, 0.6089], ["Zr", 0.7705, 0.5207, 0.8838], ["O", 0.7951, 0.0054, 0.7251], ["O", 0.8582, 0.216, 0.633], ["O", 0.4958, 0.4228, 0.4714], ["O", 0.8201, 0.5811, 0.2931], ["O", 0.8128, 0.1234, 0.9117], ["Zr", 0.0739, 0.9366, 0.2653], ["O", 0.2471, 0.9411, 0.3215], ["O", 0.2633, 0.2013, 0.5554], ["O", 0.0726, 0.5801, 0.4315], ["Zr", 0.727, 0.1652, 0.7476], ["Nb", 0.2196, 0.6069, 0.6893], ["O", 0.43, 0.8706, 0.6132], ["O", 0.0647, 0.8479, 0.4539], ["O", 0.102, 0.2874, 0.6831], ["O", 0.4027, 0.448, 0.2092], ["O", 0.5801, 0.6473, 0.5547], ["Zr", 0.9005, 0.1561, 0.4617], ["O", 0.952, 0.231, 0.1151], ["Nb", 0.7908, 0.8378, 0.1269], ["Nb", 0.194, 0.3384, 0.5186], ["O", 0.8303, 0.3088, 0.4019], ["Nb", 0.0958, 0.4322, 0.9265], ["O", 0.4276, 0.097, 0.2222], ["Nb", 0.5088, 0.8941, 0.9775], ["O", 0.6682, 0.0336, 0.2183], ["O", 0.1217, 0.9255, 0.6773], ["O", 0.3326, 0.6895, 0.7812], ["Zr", 0.1568, 0.1147, 0.6867], ["O", 0.6065, 0.5168, 0.9323], ["O", 0.2467, 0.4744, 0.602], ["Zr", 0.8984, 0.6251, 0.6759], ["O", 0.4153, 0.8715, 0.1135], ["O", 0.7272, 0.1262, 0.4286], ["O", 0.2148, 0.3296, 0.9697], ["O", 0.6162, 0.9702, 0.5539], ["O", 0.5051, 0.1722, 0.4843], ["O", 0.781, 0.329, 0.8373], ["O", 0.3136, 0.0407, 0.6981], ["Nb", 0.164, 0.702, 0.4087], ["O", 0.7078, 0.4773, 0.4584], ["O", 0.1078, 0.7577, 0.2647], ["Zr", 0.902, 0.4702, 0.4261], ["O", 0.951, 0.4997, 0.8205], ["O", 0.2784, 0.3947, 0.3956], ["O", 0.7438, 0.5211, 0.7073], ["O", 0.6981, 0.7969, 0.4688], ["O", 0.5549, 0.6019, 0.329], ["O", 0.9938, 0.302, 0.898], ["Zr", 0.6371, 0.283, 0.4375], ["O", 0.5475, 0.0473, 0.0161]]}, "structure_after_r2scan": {"lattice_angstrom": [[10.978, 0.183, 0.075], [0.183, 11.565, -0.569], [0.075, -0.569, 11.583]], "sites_fractional": [["O", 0.4542, 0.2397, 0.0576], ["O", 0.6399, 0.851, 0.7429], ["Zr", 0.8031, 0.8939, 0.8172], ["O", 0.5032, 0.9358, 0.3506], ["Nb", 0.3296, 0.3458, 0.0715], ["O", 0.8328, 0.6689, 0.0686], ["O", 0.0632, 0.2914, 0.4252], ["O", 0.2037, 0.2925, 0.1611], ["O", 0.7951, 0.4452, 0.0224], ["O", 0.7041, 0.2374, 0.0814], ["O", 0.894, 0.9594, 0.4304], ["O", 0.9155, 0.9136, 0.9638], ["Zr", 0.9093, 0.5067, 0.1389], ["O", 0.3962, 0.4781, 0.9781], ["O", 0.2578, 0.7037, 0.5543], ["Zr", 0.9029, 0.3629, 0.7304], ["Nb", 0.9851, 0.9133, 0.5901], ["O", 0.3233, 0.5814, 0.3711], ["Zr", 0.0506, 0.2134, 0.1972], ["O", 0.5457, 0.1409, 0.7296], ["Zr", 0.5969, 0.4827, 0.6436], ["O", 0.1479, 0.0647, 0.1117], ["Nb", 0.0641, 0.0085, 0.983], ["Nb", 0.569, 0.8221, 0.6027], ["O", 0.8592, 0.6393, 0.5164], ["Zr", 0.6833, 0.9735, 0.3945], ["O", 0.0084, 0.0921, 0.305], ["O", 0.978, 0.8704, 0.1663], ["O", 0.953, 0.3726, 0.2273], ["O", 0.4196, 0.5221, 0.7104], ["O", 0.6636, 0.315, 0.6209], ["O", 0.0893, 0.6463, 0.7014], ["O", 0.6938, 0.861, 0.9811], ["Nb", 0.5762, 0.1755, 0.1675], ["O", 0.0612, 0.0633, 0.5537], ["O", 0.0678, 0.498, 0.0452], ["Zr", 0.2812, 0.8959, 0.7765], ["Nb", 0.4219, 0.5849, 0.8788], ["O", 0.8144, 0.7099, 0.8347], ["O", 0.7378, 0.8755, 0.2275], ["O", 0.4863, 0.7167, 0.9702], ["Nb", 0.4509, 0.4649, 0.3414], ["Nb", 0.3767, 0.984, 0.2629], ["O", 0.434, 0.9354, 0.882], ["Nb", 0.8216, 0.2318, 0.9581], ["O", 0.5606, 0.3231, 0.2853], ["O", 0.2262, 0.5371, 0.8423], ["Nb", 0.7135, 0.6274, 0.4206], ["O", 0.9571, 0.4516, 0.5912], ["O", 0.0689, 0.0956, 0.8572], ["O", 0.1789, 0.8973, 0.9224], ["O", 0.9133, 0.8053, 0.6852], ["Zr", 0.4366, 0.0836, 0.6118], ["Zr", 0.7642, 0.5664, 0.9023], ["O", 0.8388, 0.9967, 0.6742], ["O", 0.9086, 0.2086, 0.641], ["O", 0.503, 0.4217, 0.4939], ["O", 0.8276, 0.5723, 0.2983], ["O", 0.7786, 0.0898, 0.871], ["Zr", 0.0591, 0.9117, 0.3187], ["O", 0.2286, 0.9758, 0.3418], ["O", 0.2677, 0.1986, 0.5777], ["O", 0.0668, 0.5488, 0.3853], ["Zr", 0.722, 0.1526, 0.6947], ["Nb", 0.2506, 0.6081, 0.6736], ["O", 0.4096, 0.887, 0.6274], ["O", 0.058, 0.8092, 0.4663], ["O", 0.099, 0.3245, 0.7363], ["O", 0.391, 0.4509, 0.1877], ["O", 0.5949, 0.6532, 0.5818], ["Zr", 0.9215, 0.1496, 0.4615], ["O", 0.9423, 0.1574, 0.0596], ["Nb", 0.8268, 0.8326, 0.0963], ["Nb", 0.2178, 0.3226, 0.4924], ["O", 0.829, 0.2859, 0.4023], ["Nb", 0.1127, 0.4338, 0.8939], ["O", 0.4099, 0.1321, 0.2428], ["Nb", 0.5115, 0.8821, 0.0015], ["O", 0.6621, 0.1172, 0.2972], ["O", 0.1198, 0.9168, 0.6878], ["O", 0.3337, 0.7211, 0.7858], ["Zr", 0.1327, 0.1476, 0.7044], ["O", 0.5913, 0.5374, 0.8443], ["O", 0.2268, 0.4649, 0.5787], ["Zr", 0.9119, 0.6255, 0.6829], ["O", 0.3893, 0.8873, 0.1216], ["O", 0.7407, 0.1216, 0.5036], ["O", 0.2271, 0.3226, 0.9335], ["O", 0.6009, 0.9756, 0.5595], ["O", 0.4986, 0.1695, 0.4863], ["O", 0.7534, 0.295, 0.8187], ["O", 0.2929, 0.0689, 0.7391], ["Nb", 0.175, 0.6657, 0.3994], ["O", 0.7227, 0.4735, 0.477], ["O", 0.1601, 0.7511, 0.2752], ["Zr", 0.9146, 0.4439, 0.4219], ["O", 0.9528, 0.5165, 0.8357], ["O", 0.3167, 0.3404, 0.3746], ["O", 0.7708, 0.5082, 0.7207], ["O", 0.6757, 0.7952, 0.4524], ["O", 0.5713, 0.5793, 0.335], ["O", 0.9607, 0.311, 0.9042], ["Zr", 0.6334, 0.27, 0.4422], ["O", 0.569, 0.028, 0.0878]]}, "run_times": ["r²SCAN and HSE06 on the channel's crystal in our DFT code (8 atoms): 8 s on 16 vCPUs (Intel Xeon).", "melt and quench of the insulator on the channel with PET-MAD, 10 runs (271 atoms): 832 to 1,560 s each on 16 vCPUs (AMD EPYC, Intel Xeon).", "r²SCAN relaxation of the stack in our DFT code, 10 runs (367 atoms): 268 to 632 s each on 16 vCPUs (AMD EPYC, Intel Xeon).", "melt, quench and vibrations of the glass with PET-MAD, on its energy's gradient, 6 runs (104 atoms): 2,337 to 2,603 s each on 4 vCPUs (Intel Xeon).", "r²SCAN relaxation of the glass in our DFT code, 6 runs (104 atoms): 203 to 690 s each on 16 vCPUs (AMD EPYC, Intel Xeon).", "levels of the glass in our DFT code, once with HSE06 and twice with dielectric-dependent PBE0, 6 runs (104 atoms): 228 to 450 s each on 16 vCPUs (AMD EPYC, Intel Xeon)."]}